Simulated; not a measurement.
{"material": "amorphous GeS₂", "nominal_atomic_percent": {"Ge": 33.33, "S": 66.67}, "how_its_cells_were_made": "A learned potential (a NEP) cooled 6 melts of about 99 atoms (starting temperature 1200 K) at 0.7 K/ps, under 0.3 GPa, and another, PET-MAD, annealed them. VASP, in r²SCAN+rVV10 without spin, then relaxed each glass's atoms and volume at 0 K. The melts were cooled under a load, which was chosen to bring six trial glasses near their measured densities. So fast a quench leaves more disorder than a real glass has, and the composition may really crystallise or unmix.", "cells": 6, "density": {"method": "The volume that VASP's r²SCAN+rVV10 gave after the learned potential's quench.", "known_error": "It was about 4% under the measured density in 32 chalcogenide glasses and films.", "g_per_cm3": 2.67}, "thermal_conductivity": {"method": "Calculated by the harmonic theory of Allen and Feldman, in r²SCAN+rVV10 without spin, by our plane-wave PAW DFT code. That relaxed each cell's atoms again at its volume, to 0.003 eV/Å, and found its force constants by perturbation theory, at 300 eV and Γ. They were interpolated to 4×4×4 wavevectors, with the long-ranged forces of the Born charges. A mode's diffusivity sums its couplings to the others by the heat flux, and we gave that sum's delta function a Gaussian's standard deviation of 0.61 to 0.65 meV, which is four spacings of the lower half of the modes. The modes have Bose–Einstein statistics, and the structure is frozen at every temperature. Anharmonicity, the long free paths of sound waves, any electrons' heat and a film's interfaces are left out.", "known_error": "It usually reads low, and it failed its check on changes. For about 35 chalcogenide glasses and films at room temperature, it gave a median of about 0.75 of the measured value, and 0.6 to 1.15 for eight in ten. Most bulk selenides read about 0.7, as did Ge₂Sb₂Te₅, the best-measured film, while one laboratory's films and two Te-rich glasses mostly read high. It followed the changes among bulk Ge–Ga–Se glasses, but among like tellurides it did worse than assuming none. Other temperatures are unchecked, and many such glasses soften or crystallise below 600 K.", "numerical_tests": "In tests on about ten chalcogenide cells, another k-point moved the value at 300 K by up to 4%, and the recommended 500 eV by about 1% at most. Leaving out the Born charges' forces lowered it by 2 to 6%. VASP's force constants, with our own sum, gave 7% more in one cell. Twice the atoms moved GeSe₂'s by −1 ± 3%.", "cautions": ["Some of these results are doubtful; see the notes after them."], "at_300_k_w_per_m_k": 0.225, "its_standard_error_over_the_cells": 0.004, "by_cell_at_300_k_w_per_m_k": {"1": 0.22, "2": 0.232, "3": 0.236, "4": 0.227, "5": 0.209, "6": 0.225}, "thermal_diffusivity_at_300_k_mm2_per_s": 0.175, "by_temperature_w_per_m_k": {"100 K": 0.172, "150 K": 0.197, "200 K": 0.211, "250 K": 0.219, "300 K": 0.225, "400 K": 0.231, "500 K": 0.234, "600 K": 0.235}, "notes_on_the_results": {"cautions": ["In cell 5, some interpolated modes away from Γ are imaginary, and are left out."]}}, "minimum_thermal_conductivity": {"method": "Cahill and Pohl's formula, for comparison, with the speeds of sound from Voigt's averages of VASP's r²SCAN+rVV10 elastic constants. For those a learned potential proposed how the ions follow a strain.", "known_error": "It reads high. For about 35 chalcogenides, the value at 300 K was a median 1.3 times the measured one, and 1.1 to 2.1 for eight in ten. Such cells' Young's moduli average about 14% under the measured ones, so the speeds are probably a little low.", "longitudinal_and_transverse_speeds_km_per_s": [2.74, 1.52], "at_300_k_w_per_m_k": 0.34, "at_high_temperature_w_per_m_k": 0.35}, "thermodynamics": {"method": "Our harmonic sums over the same r²SCAN+rVV10 modes of our DFT code, at constant volume.", "known_error": "They weren't checked against measurements. They leave out anharmonicity, expansion, the glass transition and the configurational entropy.", "heat_capacity_j_per_g_k": {"100 K": 0.273, "150 K": 0.363, "200 K": 0.421, "250 K": 0.458, "300 K": 0.481, "400 K": 0.508, "500 K": 0.521, "600 K": 0.529}, "vibrational_entropy_at_300_k_j_per_k_and_mole_of_atoms": 30.5, "zero_point_energy_mev_per_atom": 42.9}, "vibrations": {"method": "Our sums over the same harmonic r²SCAN+rVV10 modes and Allen–Feldman diffusivities of our DFT code, with the cells pooled. A participation ratio is 1 where all atoms share a mode's energy equally.", "known_error": "They weren't checked against measurements. In four cells of various glasses, VASP's wavenumbers agreed within about 5 cm⁻¹ (root mean square). So small a cell describes the lowest band poorly, and overstates a localised mode's participation ratio.", "columns": ["per cent of the modes", "their mean diffusivity in mm²/s", "per cent of the conductivity at 300 K", "their mean participation ratio at Γ", "per cent of the infrared intensity at Γ, by the Born charges of every cell"], "by_wavenumber_per_cm": {"0 to 50": [7.8, 0.509, 25.7, 0.49, 0.2], "50 to 100": [14.3, 0.312, 28.6, 0.48, 0.7], "100 to 150": [18.3, 0.181, 20.8, 0.43, 4.0], "150 to 200": [11.7, 0.113, 8.2, 0.34, 5.0], "200 to 250": [4.0, 0.033, 0.8, 0.15, 1.3], "250 to 300": [1.7, 0.012, 0.1, 0.04, 4.1], "300 to 350": [11.5, 0.045, 2.7, 0.15, 26.2], "350 to 400": [15.4, 0.105, 8.1, 0.28, 42.4], "400 to 450": [14.0, 0.076, 5.0, 0.23, 15.6], "450 to 500": [1.2, 0.008, 0.0, 0.04, 0.5]}}, "dielectric_response": {"method": "Perturbation theory in r²SCAN+rVV10 by our DFT code, on one shifted k-point, with the ions' part from the harmonic modes at Γ. One soft mode can dominate that part in a cell, so these are medians over every cell.", "known_error": "These weren't checked against measurements, and defect levels in a quenched cell's gap can inflate them. In 99 chalcogenide cells the electronic constant was a median 6% above that of a method in VASP, and the static one 9%.", "electronic_dielectric_constant": 4.4, "static_dielectric_constant": 6.39, "mean_born_charges_e": {"Ge": 2.52, "S": -1.26}}, "run_times": ["melt and quench on a learned NEP in LAMMPS, and an anneal on PET-MAD-S 1.6, 6 runs (99 atoms): 1,214 to 1,262 s each on 4 vCPUs (Intel Xeon).", "r²SCAN+rVV10 relaxation, perturbation theory with a field and Allen–Feldman sums in our DFT code, 6 runs (99 atoms): 542 to 660 s each on 16 vCPUs (AMD EPYC)."]}